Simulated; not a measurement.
{"formula": "Ca2Ni4InAs3", "space_group": "P-4m2", "property": "electric field gradients and quadrupole couplings", "method": {"name": "r²SCAN", "program": "our DFT code", "known_error": "In our tests on 74 crystals, 83 quadrupole couplings of various elements lay typically 10% from the measured ones, and within 25% four times in five, though small ones can be far off."}, "notes": ["The gradients are for atoms at rest. Vzz is the tensor's principal value of largest size. A coupling is the size of eQVzz/h, for the isotope's tabulated quadrupole moment Q (Stone, IAEA, INDC(NDS)-0833, 2021). A site's number counts its element's sites in the structure's order.", "Spin–orbit coupling is left out, which can move the gradients at and beside In. In our tests it moved some heavy elements' by next to nothing, and Bi's in Bi₂Se₃ by over half."], "caution": "Some of these results are doubtful; see the notes after them.", "values": {"sites": {"Ca": {"Vzz_1e21_V_per_m2": -1.06, "asymmetry": 0.8, "isotope": "43Ca", "quadrupole_coupling_size_MHz": 1.05, "highest_NQR_line_MHz": 0.21}, "Ni1": {"Vzz_1e21_V_per_m2": 0.83, "asymmetry": 0.0, "isotope": "61Ni", "quadrupole_coupling_size_MHz": 3.25, "highest_NQR_line_MHz": 1.62}, "Ni2": {"Vzz_1e21_V_per_m2": 0.76, "asymmetry": 0.0, "isotope": "61Ni", "quadrupole_coupling_size_MHz": 3.0, "highest_NQR_line_MHz": 1.5}, "Ni3": {"Vzz_1e21_V_per_m2": 2.67, "asymmetry": 0.95, "isotope": "61Ni", "quadrupole_coupling_size_MHz": 10.4, "highest_NQR_line_MHz": 5.96}, "In": {"Vzz_1e21_V_per_m2": -14.8, "asymmetry": 0.0, "isotope": "115In", "quadrupole_coupling_size_MHz": 276, "highest_NQR_line_MHz": 46.0}, "As1": {"Vzz_1e21_V_per_m2": -7.06, "asymmetry": 0.0, "Vzz_axis": "along c", "isotope": "75As", "quadrupole_coupling_size_MHz": 53.1, "highest_NQR_line_MHz": 26.5}, "As2": {"Vzz_1e21_V_per_m2": -0.8, "asymmetry": 0.81, "Vzz_axis": "along c (towards a neighbouring Ni)", "isotope": "75As", "quadrupole_coupling_size_MHz": 6.01, "highest_NQR_line_MHz": 3.32}}}, "structure": {"cell": {"a": 4.1, "c": 9.999}, "sites": [["Ca", "2g", 0, 0.5, 0.2359], ["Ni", "1a", 0, 0, 0], ["Ni", "1b", 0.5, 0.5, 0], ["Ni", "2g", 0, 0.5, 0.6439], ["In", "1c", 0.5, 0.5, 0.5], ["As", "1d", 0, 0, 0.5], ["As", "2g", 0, 0.5, 0.8753]], "relaxed_in": "r²SCAN", "starting_structure": "a calculated one from the Alexandria database"}, "ground_state": {"method": "r²SCAN", "program": "our DFT code", "energy_above_hull_meV_per_atom": 71, "magnetic_order": "none"}, "notes_on_the_results": {"notes": ["By Löwdin's projections, As1's p orbital along the axis of Vzz holds 1.37 electrons, and the two across it 1.18 each on average; As2's p orbital along the axis of Vzz holds 1.31 electrons, and the two across it 1.34 each on average. These counts move charge from anions to cations, so they compare only between sites with like neighbours, and to about 0.03 electron. In our tests an imbalance of under 0.2 electron followed the gradient poorly.", "The gradient at Ni1, Ni2 and Ni3 is less sure than the known error says. In our repeats of gradients over 0.3 × 10²¹ V/m² that passed our other checks, our DFT code's and VASP's sizes differed by over a quarter at 17 of 48 sites of Ni and 12 of 44 of Ir, against 4% of all others.", "At Ca, Ni1, Ni2, Ni3 and In, a coarser mesh of k-points may change the gradient by up to a quarter, or by 0.04 × 10²¹ V/m² where it is small.", "Where the asymmetry is near 1, Vzz's sign and axis say little."]}, "run_times": {"this_property": ["Our DFT code, r²SCAN single point with electric field gradients (10 atoms, 2,352 k-points): 68 s on 16 vCPUs (Intel Xeon).", "Our DFT code, r²SCAN single point with electric field gradients (10 atoms, 1,152 k-points): 1.9 min on 4 vCPUs (Intel Xeon).", "Our DFT code, r²SCAN single point (10 atoms, 576 k-points): 1.9 min on 4 vCPUs (Intel Xeon).", "Together these used 33 vCPU-minutes."]}}